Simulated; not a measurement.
{"formula": "La2MgPd", "space_group": "P4/mmm", "property": "optical response and colour of a metal", "method": {"name": "r²SCAN", "program": "dft", "known_error": "In our tests on 21 metals, its reflectance near 633 nm missed the measured one by 4 percentage points in the median, but by 19 to 28 in copper, TiN and AuAl₂, and in an earlier test by 38 in VN."}, "notes": ["The spectrum is that of independent particles, without local fields or spin–orbit coupling. The free electrons' damping isn't calculated, but taken as 0.1 eV. The transitions between bands are smeared by 0.1 eV, and their lifetimes, which would smooth peaks and dips, are left out.", "A reflectance is a flat surface's at normal incidence, and the colour is that of its mirror reflection in daylight. They and ε are means over polarisations. The film is free-standing and has that mean ε, and the sunlight is AM1.5G. The sphere is far smaller than the wavelength, and a value for a range is a mean over photon energy. The dip is the lowest clear local minimum from 390 to 750 nm, and its place is only rough.", "r²SCAN misplaces the f levels of La, so the transitions from or to them are unreliable.", "The lowest plasmon is taken as the first energy at which ε₁ rises through zero with an ε₂ under 2, or under 5 if that zero is sharp. The strongest peak of energy loss can lie far higher. Over 8 eV ε₁ often grazes zero, so the plasmon can be many eV wide, and another zero could have counted. Its energy hasn't been tested against measurement."], "values": {"unscreened_plasma_energy_of_free_electrons_eV": 3.9, "least_unscreened_plasma_energy_over_polarisations_eV": 3.76, "polarisation_of_plasmon_and_onset": "none, as they are those of the mean ε", "lowest_plasmon_eV": 10.41, "interband_onset_eV": null, "reflectance_percent": {"450 nm": 52, "550 nm": 49, "633 nm": 52, "650 nm": 53}, "permittivity_at_633_nm": {"ε1": -2.3, "ε2": 15}, "dip_in_reflectance": {"wavelength_nm": 540, "reflectance_percent": 49}, "interband_ε2": {"0.5 eV": 62, "0.75 eV": 43, "1 eV": 26, "1.25 eV": 21, "1.5 eV": 20, "2 eV": 15, "3 eV": 8.7, "5 eV": 7.1}, "plasmonic_quality_−ε1/ε2_at_633_nm": 0.15, "colour_CIELAB": {"L*": 77, "a*": 0, "b*": -1, "C*": 1}, "sunlight_absorbed_by_an_opaque_piece_percent": 41, "daylight_through_a_10_nm_film_percent": 29, "width_of_hyperbolic_range_eV": 0.0, "absorption_of_a_small_sphere_in_water_um2_per_um3": {"400 to 700 nm": 21, "700 to 1350 nm": 6.8}, "mean_interband_ε2_from_800_to_2500_nm": 33}, "structure": {"cell": {"a": 3.785, "c": 7.863}, "sites": [["La", "2g", 0, 0, 0.2845], ["Mg", "1c", 0.5, 0.5, 0], ["Pd", "1d", 0.5, 0.5, 0.5]], "relaxed_in": "r²SCAN", "starting_structure": "a calculated one from the Alexandria database"}, "ground_state": {"method": "r²SCAN", "program": "dft", "energy_above_hull_meV_per_atom": 74, "magnetic_order": "none"}, "notes_on_the_results": {"notes": ["The free electrons' plasma energy is 3.90 eV (4.0 across c and 3.8 along c). With the transitions between bands, the lowest plasmon lies at 10.41 eV, where the mean ε₁ rises through zero and ε₂, with the free electrons' part, is 0.50.", "The mean ε₂ of the transitions between bands is already over 1 at 0.3 eV, the lowest energy that is looked at, so no onset is given. A clear window, in which it stays under 1 just above the plasmon, is looked for only where the plasmon lies under 5 eV.", "At 633 nm, depending on the polarisation, it reflects 50% across c and 57% along c, a contrast of 7 points.", "The absorption of a small sphere of it in water has no strong, clear peak between 0.5 and 5 eV, but rises to 75 μm² per μm³ by 5 eV. The sphere's plasmon needs ε₁ near −3.5 and a small ε₂.", "From 1.28 eV to 1.42 eV, ε₁ is negative for one polarisation and positive for another. But to count as hyperbolic it has to be larger in size than ε₂ in both, and no such range is 0.05 eV wide. Within that stretch it comes nearest at 1.36 eV, where ε is −7.0 + 18i across c and 1.1 + 27i along c."]}, "run_times": {"this_property": ["r²SCAN single point with independent-particle optics (4 atoms, 512 k-points, 88 bands, k·p interpolation between the k-points): 63 s on 4 vCPUs (Intel Xeon)."]}}